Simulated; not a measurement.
{"material": "amorphous Zr₄₃Ba₂₉Ta₂₃Al₅ oxide", "family": "optical oxide films and glasses", "design": {"base": "Zr", "second": "Ba", "second_percent": 29, "third": "Al", "third_percent": 5, "fourth": "Ta", "fourth_percent": 23}, "nominal_atomic_percent": {"Al": 1.79, "Ba": 10.36, "O": 64.29, "Ta": 8.21, "Zr": 15.36}, "method": "One cell of this glass, which learned potentials quenched from the melt and DFT then relaxed. One cell's values scatter about the glass's. Springs kept the hot anions from pairing. So fast a quench leaves more disorder than a real glass has, and the composition may really crystallise or unmix. VASP then calculated the cells in r²SCAN+rVV10 at one k-point, without spin. A cell counts as relaxed if no force is over 0.15 eV/Å. A learned potential proposes how the ions follow a strain or a field, and directions in which it slides are pinned. That can leave one cell's modulus a fifth too high. The moduli are Voigt's averages, an upper bound. Neighbours are counted within 1.32 times the cation's usual distance to its three nearest anions, and their means are over the cations. The mean bond length averages each kind of bond's median. The formation energy is from the elements' crystals and molecules, whose runs had their own cutoff and k-meshes, with no correction. The electrons' responses are plain r²SCAN's. The spectrum is of independent electrons on a finer mesh, with the empty bands raised by HSE06's shift. Tauc's line is fitted where α is 30,000 to 200,000 per cm, and no gap is given where it ends well below the cells' lowest transitions. The index is at 633 nm, from ε∞ in a finite field, with that spectrum's dispersion.", "check_against_measurements": {"summary": "Against measurements on dense films and bulk glasses of oxides and oxynitrides, this method's mean error, and its root-mean-square error in a change, were: density 1% low and 5% (45 cases); Young's modulus 18% low and 21% (29 cases); index 1% high and 3% (34 cases); dielectric constant κ 3% low and 37% (76 cases); Tauc gap 13% low and 23% (31 cases, and 1 with no value). Over amorphous materials of all sorts, they were 1% high and 2% for 50 bond lengths, and 1% high and 13% for 53 coordination numbers. No formation energy or thermal conductivity was compared.", "properties": {"density": {"bar": "met", "least_change_taken_as_resolved": "12%"}, "Young's modulus": {"bar": "missed, with an error in a change of 21% (23% among films), against a bar of 11% and 64% for predicting no change", "least_change_taken_as_resolved": "26%"}, "refractive index": {"bar": "missed, with an error in a change of 4.1% among films, against a bar of 3.5% and 19% for predicting no change", "least_change_taken_as_resolved": "7%"}, "dielectric constant κ": {"bar": "missed, with an error in a change of 37% (45% among films), against a bar of 15% and 90% for predicting no change", "least_change_taken_as_resolved": "57%"}, "Tauc gap": {"bar": "missed, with an error in a change of 23%, against a bar of 9% and 39% for predicting no change", "least_change_taken_as_resolved": "26%"}, "mean bond length": {"bar": "missed, with an error in a change of 2.7% among films, against a bar of 2% and 22% for predicting no change", "least_change_taken_as_resolved": "4%"}, "mean coordination number": {"bar": "missed, with an error in a change of 13% (15% among films), against a bar of 10% and 69% for predicting no change", "least_change_taken_as_resolved": "17%"}}}, "known_limit": "In the comparison with measurements, five of nine films with much La or Zr had a calculated κ of 1.6 to 1.8 times the measured one, though two of LaLuO₃ had a third too little. So a rise in κ that comes from adding either may not be real.", "atoms_in_the_cell": {"Al": 2, "Ba": 11, "O": 66, "Ta": 8, "Zr": 16}, "density_g_per_cm3": 5.703, "youngs_modulus_gpa": 84.712, "mean_coordination": 6.351, "mean_bond_length_angstrom": 2.315, "formation_energy_ev_per_atom": -3.411, "bulk_modulus_gpa": 68.582, "shear_modulus_gpa": 32.729, "failures": [], "structure_from_the_learned_potential": {"cubic_cell_side_angstrom": 11.714, "positions_angstrom": {"Al": [[1.982, 0.816, 7.761], [4.83, 4.908, 9.647]], "Ba": [[8.0, 3.401, 11.305], [8.489, 5.49, 4.392], [8.827, 8.912, 2.469], [7.688, 0.207, 4.97], [3.302, 0.564, 4.645], [4.106, 9.079, 2.381], [10.643, 2.507, 7.602], [4.755, 10.931, 8.842], [7.673, 6.557, 8.354], [1.463, 5.093, 4.343], [4.976, 3.302, 6.898]], "O": [[4.203, 2.401, 2.772], [1.673, 7.73, 3.329], [11.134, 7.476, 0.072], [7.013, 1.015, 2.527], [3.507, 9.794, 10.791], [9.746, 10.247, 0.183], [8.1, 9.12, 10.124], [11.41, 3.66, 2.909], [9.652, 7.679, 6.925], [0.541, 9.297, 10.22], [0.132, 0.071, 0.183], [10.088, 1.333, 9.986], [1.976, 0.804, 2.217], [10.064, 6.577, 2.506], [7.643, 9.619, 6.642], [3.657, 1.006, 7.287], [0.441, 4.584, 6.515], [1.268, 2.07, 8.776], [1.512, 4.816, 10.652], [1.844, 11.004, 8.694], [10.432, 9.663, 8.537], [1.866, 8.189, 6.248], [6.728, 9.861, 0.871], [2.367, 7.257, 0.132], [10.538, 0.313, 3.159], [4.423, 7.993, 4.868], [6.388, 9.793, 4.131], [5.677, 1.716, 5.003], [9.351, 5.032, 6.663], [3.945, 5.709, 2.419], [2.683, 0.976, 11.081], [10.713, 2.022, 4.895], [1.057, 0.853, 6.276], [8.321, 2.639, 4.02], [0.886, 5.666, 1.682], [6.362, 6.862, 2.92], [5.197, 1.629, 0.148], [9.981, 9.527, 4.813], [7.418, 6.836, 0.111], [0.006, 9.833, 6.429], [3.831, 3.497, 9.316], [9.118, 4.045, 2.146], [5.634, 8.434, 9.719], [4.412, 11.516, 1.777], [10.774, 4.761, 8.764], [2.733, 3.241, 0.632], [9.727, 11.594, 6.537], [6.379, 4.108, 1.628], [6.464, 4.472, 9.322], [1.082, 10.695, 4.146], [6.657, 6.958, 5.723], [10.396, 4.732, 11.561], [2.781, 8.374, 8.658], [11.356, 9.197, 2.566], [0.288, 7.059, 8.37], [9.687, 7.007, 9.793], [1.701, 9.807, 1.1], [6.003, 4.42, 4.579], [7.9, 0.605, 11.415], [4.902, 9.128, 7.02], [5.03, 7.832, 0.432], [4.258, 6.314, 8.695], [11.379, 6.797, 5.236], [4.417, 5.506, 11.279], [3.707, 5.649, 5.854], [9.851, 1.771, 1.214]], "Ta": [[3.533, 1.462, 1.227], [9.86, 0.466, 11.549], [6.741, 8.509, 11.246], [9.629, 9.532, 6.758], [9.974, 2.341, 3.134], [6.163, 8.76, 5.653], [10.977, 5.906, 6.999], [10.644, 5.045, 1.675]], "Zr": [[3.756, 7.763, 10.374], [0.378, 8.626, 4.628], [0.818, 7.928, 1.442], [5.847, 5.958, 1.213], [1.752, 10.782, 10.873], [2.635, 5.258, 0.717], [2.247, 2.908, 10.241], [11.292, 0.038, 5.233], [6.165, 2.771, 3.335], [10.152, 8.84, 10.419], [3.554, 7.454, 6.926], [0.897, 9.073, 8.135], [6.351, 0.193, 0.932], [4.959, 6.083, 4.254], [11.38, 5.924, 10.157], [0.467, 11.131, 2.155]]}}, "structure_relaxed_by_dft": {"cubic_cell_side_angstrom": 11.719, "positions_angstrom": {"Al": [[1.982, 0.803, 7.76], [4.827, 4.904, 9.663]], "Ba": [[8.037, 3.418, 11.296], [8.501, 5.486, 4.395], [8.813, 8.915, 2.47], [7.707, 0.207, 4.947], [3.347, 0.5, 4.647], [4.099, 9.085, 2.36], [10.668, 2.512, 7.591], [4.738, 10.946, 8.862], [7.651, 6.592, 8.358], [1.469, 5.12, 4.344], [4.943, 3.314, 6.895]], "O": [[4.195, 2.416, 2.789], [1.668, 7.737, 3.329], [11.134, 7.448, 0.077], [7.022, 1.017, 2.527], [3.501, 9.798, 10.809], [9.742, 10.244, 0.182], [8.107, 9.077, 10.119], [11.419, 3.68, 2.902], [9.654, 7.687, 6.928], [0.546, 9.28, 10.229], [0.122, 0.064, 0.188], [10.09, 1.329, 9.973], [1.966, 0.804, 2.223], [10.065, 6.602, 2.524], [7.645, 9.629, 6.642], [3.657, 0.984, 7.287], [0.429, 4.588, 6.501], [1.273, 2.052, 8.777], [1.532, 4.827, 10.667], [1.836, 11.002, 8.698], [10.441, 9.663, 8.543], [1.864, 8.208, 6.241], [6.719, 9.868, 0.855], [2.38, 7.267, 0.149], [10.522, 0.307, 3.167], [4.427, 8.009, 4.865], [6.374, 9.821, 4.12], [5.689, 1.703, 5.011], [9.336, 5.034, 6.692], [3.968, 5.716, 2.422], [2.673, 0.971, 11.102], [10.736, 2.03, 4.886], [1.06, 0.848, 6.276], [8.322, 2.654, 4.02], [0.895, 5.674, 1.694], [6.389, 6.863, 2.918], [5.18, 1.618, 0.144], [9.985, 9.528, 4.813], [7.433, 6.821, 0.117], [11.716, 9.844, 6.435], [3.83, 3.491, 9.33], [9.142, 4.053, 2.144], [5.622, 8.455, 9.729], [4.419, 11.537, 1.815], [10.801, 4.753, 8.771], [2.734, 3.241, 0.637], [9.731, 11.606, 6.542], [6.405, 4.096, 1.631], [6.469, 4.491, 9.333], [1.077, 10.69, 4.143], [6.657, 6.973, 5.715], [10.423, 4.72, 11.561], [2.788, 8.394, 8.658], [11.347, 9.2, 2.561], [0.301, 7.059, 8.366], [9.71, 7.004, 9.768], [1.692, 9.816, 1.106], [6.01, 4.421, 4.581], [7.904, 0.625, 11.432], [4.899, 9.152, 7.025], [5.042, 7.815, 0.427], [4.257, 6.319, 8.718], [11.375, 6.801, 5.245], [4.427, 5.494, 11.296], [3.715, 5.661, 5.854], [9.869, 1.774, 1.206]], "Ta": [[3.524, 1.474, 1.241], [9.862, 0.465, 11.544], [6.739, 8.499, 11.255], [9.629, 9.547, 6.763], [9.983, 2.357, 3.127], [6.154, 8.781, 5.644], [10.969, 5.913, 7.013], [10.661, 5.079, 1.67]], "Zr": [[3.752, 7.763, 10.374], [0.362, 8.63, 4.634], [0.814, 7.935, 1.447], [5.869, 5.943, 1.215], [1.743, 10.787, 10.878], [2.649, 5.263, 0.73], [2.235, 2.905, 10.249], [11.298, 0.042, 5.234], [6.169, 2.769, 3.344], [10.157, 8.83, 10.42], [3.552, 7.472, 6.93], [0.897, 9.08, 8.141], [6.345, 0.199, 0.934], [4.976, 6.095, 4.26], [11.41, 5.914, 10.165], [0.457, 11.134, 2.163]]}}, "run_times": ["melt and quench on the learned potential PET-MAD-S 1.6 (with VASP's single points, to correct its pressure), 6 runs (98 to 104 atoms): 6,346 to 8,851 s each on 4 vCPUs (AMD EPYC).", "r²SCAN+rVV10 relaxation in VASP, 6 runs (98 to 104 atoms): 733 to 3,769 s each on 16 vCPUs (AMD EPYC).", "r²SCAN response to a field in VASP, 4 runs (98 to 104 atoms): 2,300 to 2,770 s each on 16 vCPUs (AMD EPYC).", "r²SCAN+rVV10 force constants in VASP, 4 runs (98 to 104 atoms): 566 to 979 s each on 16 vCPUs (AMD EPYC, Intel Xeon).", "r²SCAN+rVV10 elastic constants in VASP, 6 runs (98 to 104 atoms): 1,048 to 1,645 s each on 16 vCPUs (AMD EPYC).", "HSE06 levels in VASP, 4 runs (98 to 104 atoms): 314 to 576 s each on 16 vCPUs (AMD EPYC, Intel Xeon).", "r²SCAN optical spectrum in VASP, 4 runs (98 to 104 atoms): 853 to 1,584 s each on 16 vCPUs (AMD EPYC)."]}